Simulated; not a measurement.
{"formula": "C12H10CdN2O8", "space_group": "P2/c", "property": "point defect", "of": {"defect": "Cd vacancy"}, "method": {"name": "HSE06 supercell at one k-point, with the atoms held where r²SCAN+rVV10 left them after a search in PBEsol, and corrected for its size", "program": "VASP 6.6.1, with our DFT code for the band gap and the permittivities, and pydefect 0.10.1 for the correction"}, "notes": ["Charges from +2 to −2 were calculated, in a supercell of 132 atoms whose images lie 11.0 Å apart. There, at one mean-value k-point, away from Γ, VASP relaxed twelve defect structures with PBEsol, and then, with r²SCAN+rVV10, the best at each charge that the defect held. A relaxation stops, often at its first step in the second functional, once it is predicted to gain under 4 meV more in the first or 8 meV in the second, and that gain is counted. One that runs out of steps may have up to 50 meV left. The size correction (after Kumagai and Oba) uses a static permittivity of 4.0 to 4.6 by axis.", "The remaining notes are on the crystal's structure and ground state.", "The gap in r²SCAN+rVV10 is typically 20 to 30% too narrow, by our tests."], "caution": "Some of these results are doubtful; see the notes after them.", "structure": {"cell": {"a": 8.299, "b": 7.274, "c": 10.585, "beta": 93.49}, "sites": [["N", "4g", 0.3508, 0.131, 0.1302], ["H", "4g", 0.0816, 0.2535, 0.5337], ["H", "4g", 0.1197, 0.1005, 0.6403], ["H", "4g", 0.2014, 0.071, 0.9725], ["H", "4g", 0.3559, 0.3565, 0.5916], ["H", "4g", 0.3853, 0.2082, 0.8222], ["Cd", "2e", 0, 0.5786, 0.25], ["C", "4g", 0.2555, 0.3874, 0.3465], ["C", "4g", 0.3155, 0.1327, 0.0033], ["C", "4g", 0.4042, 0.2921, 0.3996], ["C", "4g", 0.4191, 0.2116, 0.9226], ["C", "4g", 0.4377, 0.2908, 0.5297], ["C", "4g", 0.488, 0.2137, 0.1806], ["O", "4g", 0.0405, 0.1951, 0.6095], ["O", "4g", 0.1315, 0.388, 0.41], ["O", "4g", 0.253, 0.0512, 0.2042], ["O", "4g", 0.2604, 0.4717, 0.2428]], "relaxed_in": "r²SCAN+rVV10", "starting_structure": "a measured one from the Crystallography Open Database"}, "values": {"stable_charges": null, "transition_levels": null}, "ground_state": {"method": "r²SCAN+rVV10", "program": "our DFT code", "energy_above_hull_meV_per_atom": 294, "magnetic_order": "none"}, "notes_on_the_results": {"notes": ["VASP then ran HSE06 on three of the defect's structures and on the perfect cell, with the atoms held. Those are the states that were stable in r²SCAN or might become so, and the hybrid hasn't tested any other charge. The valence-band top is the perfect cell's highest level, moved by r²SCAN's step from its k-point to the true top, and the gap of 3.5 eV is HSE06's by our DFT code.", "Its levels in HSE06 aren't settled, since not every run finished soundly.", "Counting from the valence-band top, the study from r²SCAN+rVV10's energies, in the same gap, has (0/−1) not settled; (−1/−2) at 1.77 eV. Not all of that study's levels are settled.", "These further numbers aren't settled. By HSE06's own states, at 0 and −2, (0/−2) lies 1.06 eV above the valence-band top. The energy of so spread a hole depends on the cell. At its one k-point, the perfect crystal's highest filled level lies 0.05 eV below the valence-band top, and the hole gains up to 0.10 eV by exchange with itself.", "The remaining notes are on the crystal's structure and ground state.", "Its volume ends 6% smaller than in the measured structure from which it began. The calculation leaves out thermal and zero-point expansion."], "on_the_method": {"known_error": "This sort of defect wasn't checked systematically, but donors' levels deeper than 0.1 eV were 0.3 eV from measured ones on average, and anion vacancies' 0.5 eV."}}, "run_times": {"this_property": ["Our DFT code, r²SCAN single point, 2 runs (66 atoms): 14 s (18 k-points) and 15 s (75 k-points) on 16 vCPUs (AMD EPYC).", "Our DFT code, r²SCAN single point with band energies, 4 runs (66 atoms): from 11 s (18 k-points, bands at 10 k-points) to 20 s (18 k-points, bands at 46 k-points) on 16 vCPUs, summing to 62 s.", "Our DFT code, HSE06 single point with band energies (66 atoms, 18 k-points, bands at 3 k-points): 5.5 min on 32 vCPUs (Intel Xeon).", "Our DFT code, r²SCAN DFPT Γ-point phonons, permittivity and Born charges with their ground state (66 atoms, 24 k-points, further k-points of its own for the field's response): 4.6 min on 16 vCPUs (Intel Xeon).", "pydefect, finite-size charge corrections, 12 runs: 2 to 4 s each on 4 vCPUs, summing to 29 s.", "Its runs, timed or not, include those on the perfect crystal, and the semilocal search for the defect's structures."]}}